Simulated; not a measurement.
{"formula": "YCuP", "space_group": "P-6m2", "property": "Bader charges", "method": {"name": "r²SCAN, with Bader's analysis of the density", "program": "our DFT code", "known_error": "In our tests on over 100 crystals, our DFT code's and VASP's mean charges of an element differed by 0.01 e in the median, and by about 0.3 e at most, in perchlorates, where our DFT code's match a calculation with all the electrons."}, "notes": ["A Bader charge is not an oxidation state: in a salt it's usually smaller, and in an alloy it also counts how the atoms share the space.", "Our own script averages the atoms' charges, and gives any maximum of the density on a bond between two like atoms of a non-metal or metalloid to those atoms.", "Electrons between the atoms, as in an electride, count as an atom's unless the density has a maximum there."], "values": {"mean_charges_e": {"Y": 1.73, "Cu": -0.42, "P": -1.32}, "mean_basin_volumes_Å3": {"Y": 15.1, "Cu": 15.8, "P": 21.8}}, "structure": {"cell": {"a": 3.919, "c": 3.957}, "sites": [["Y", "1a", 0, 0, 0], ["Cu", "1d", "1/3", "2/3", 0.5], ["P", "1f", "2/3", "1/3", 0.5]], "relaxed_in": "r²SCAN", "starting_structure": "a calculated one from the Alexandria database"}, "ground_state": {"method": "r²SCAN", "program": "our DFT code", "energy_above_hull_meV_per_atom": 105, "magnetic_order": "none"}, "run_times": {"this_property": ["Our DFT code, r²SCAN single point with Bader charges (3 atoms, 17×17×17 k-mesh): 17 s on 4 vCPUs (Intel Xeon)."]}}